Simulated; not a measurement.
{"film": "Mo", "face": "Mo(110)", "precursor": "Mo(N(CH3)2)4", "co_reactants": ["HI", "H2"], "about": "A calculated cycle of thermal atomic layer deposition (ALD), in growth on one face of the film itself, so it says nothing of nucleation on another material. Its values are calculated, and use a measurement only where they say so. The precursor and the process may never have been tried, and volatility wasn't calculated. * marks an adsorbed species, (g) a gas and (s) a solid. Formulas show which atoms are joined, and no multiple bonds.", "caveat": "In rev-vdW-DF2's tests of this slab with Cl, CO and an adatom, a finer k-mesh than the energies' moved an energy of adsorption by up to 0.03 eV (1.5%), a wider cell (where the site was the same) by 0.02 eV (0.8%), and more held layers by 0.02 eV (0.9%), where the percentages are of those energies' mean size.", "series": ["Thermal ALD on Mo(110) with HI and then H2, in which the metal's precursor changes", "Thermal ALD on Mo(110) from Mo(N(CH3)2)4, in which the co-reactant changes", "Thermal ALD from Mo(N(CH3)2)4 and HI and then H2, in which the film or its face changes"], "conditions": "Mo(N(CH3)2)4 at 10 Pa for 2 s, then HI at 100 Pa for 10 s, then H2 at 100 Pa for 10 s, each followed by 5 s in vacuum.", "method": {"slab": "The slab was cut from the crystal at rev-vdW-DF2's lattice (a = 3.149 Å), and is 6.7 Å thick, with its lowest 50% of atoms held.", "dft": "Plane-wave PAW DFT in our DFT code. Each adsorbed fragment and each step was calculated alone on a slab about 11 to 14 Å wide. Learned potentials proposed poses and paths, and rev-vdW-DF2 gave the structures and the adsorbates' harmonic vibrations. r²SCAN+rVV10, optB88-vdW and RPBE are single points on those. optB88-vdW is close kin to rev-vdW-DF2, so their agreement shows little. RPBE has no dispersion, and can leave a molecule unbound on those structures, which acts as a false barrier to its landing, so its kinetics means little for bulky precursors.", "network": "The steps were listed by rule: the loss of each ligand, the scissions of small fragments, chosen transfers of H and of ligands, and the ways to volatile products. A step outside that list may be faster. A metal complex or silane that any of our cycles doses is taken only in the pose in which it lands, even where a step makes it on the face. Some have a form that is lower by 0.2 to about 2 eV, so such a step can be far too slow. A larger ligand breaks down only by the one or two routes that a rough search with the learned potential PET-MAD found easiest, and takes H in one order. That choice matters: for one Ru precursor, adding other cycles' carbon fragments cut the growth 7 to 600 times, and the precursor's own deposition thousands of times.", "rates": "Harmonic transition-state theory, on the adsorbates' own modes less a saddle's lowest, with those under 50 cm⁻¹ raised to that, and ideal gases with their full entropy. There's no tunnelling, and equivalent paths count once. Diffusion and a molecule's landing in its adsorbed state are assumed to have no barrier. An atom joins or leaves a solid, with no barrier, as a bare adatom. On a flat face a lone one usually lies well above the solid, so the last ligand may leave more easily at a real step or island. A metal atom can also do so with one of the face's O, as at a kink, and in a further run with one halogen. Either can give etching, which may or may not be real. Where DFT's layers of a compound film's own elements, or of Al or Zn, gather into islands, atoms also pass straight between those and the solids, which can speed etching as well as growth, though a step's values are a lone adatom's. Other atoms first have to leave theirs.", "simulation": "Our own mean-field rate equations, with 15 sites a nm² and nothing fitted to measurements, ran from the clean face for up to 100 cycles. Residues can go on building up for thousands, so even a growth that isn't marked as still changing may later fall, or stop. By-products never return, one with a metal, Si or B but no C or H leaves no faster than its vapour pressure in that functional allows (where it isn't also a reactant, and the calculated solids and 100 Pa of O2 can make it up; RPBE's is often many powers of ten above the others', and can give false etching), and the face keeps its structure. In a cycle, residues stay on top and block the face, and a solid that their chemical potentials favour is only noted. The precursor was also run by itself, on the steps that all its cycles on this face share, and once more with its metal's carbides, nitrides, oxides and phosphides free to grow and one atomic layer of the film within reach. Any carbon of its own can also become graphite, with no barrier, in a third such run, and in no other. In those three its own O, and its N except on a nitride, are crowded as its other fragments are. No other solid has a surface of its own, so the model can miss the growth of an oxide that ends a real window. The cycles ended sooner only where they repeated exactly, or were very slow to integrate. Any others are marked as still changing if their deposit varied by over 5% plus 0.005 atoms a nm² in the last 30, unless they swing. A swing's mean can depend on the time steps. Bare foreign adatoms that are under 1e-20 a site name no solid, unless the face also holds islands of them, or bare carbon chains.", "crowding": "A fragment's binding weakens as in DFT's layers of it, or of one with the same two or more atoms other than H, and steeply beyond the densest, which a small cell can make too sharp for a large ligand. Any other, and NH3, is raised by the layer's spreading pressure times its van der Waals footprint, and if it's volatile by at most its binding. Any attraction in DFT's layers is left out, unless single atoms gather into islands. A gas with a calculated vapour pressure counts as volatile above 1e-4 Pa, a sharp switch that can itself start or stop the growth. Only this cycle's own layers lend their curves, so another cycle on this face may crowd the same fragment differently. A molecule that may lie on top of the layer takes almost no room, so one that evaporates slowly can pile up past a layer. A metal complex's saddle is raised as its reactants are, and any other by the mean of its two sides. There are no hydrogen bonds between unlike species, so NH3 and H2O are hindered too much. In 5678 of our rev-vdW-DF2 calculations of a fragment or a saddle in a layer of another, made after this rule was chosen, the mean rise was 0.52 eV, and 0.80 eV by this rule, whose mean error was 0.50 eV (77% of the rises' mean size). 40% of those layers were of O, CO, Cl or F, and 75% on pure metals. A full layer can jam, since a step's products need their whole size in it, which can give a false lack of growth. Growth can be very sensitive to those sizes: making one residue 7% smaller cut one cycle's a hundredfold, and giving fragments that differ only in H their own sizes, in place of one, moved some onsets by over 200 K, in several functionals alike. The model also assumes that H crowds only H, that bare metal atoms crowd only each other, that a co-reactant's own O, N, halogen, Si, B, Al or Zn species crowd only each other (but for O beside a halide or oxide precursor), and that all the rest crowd each other. In DFT's layers those groups do crowd each other. The assumption stands in for a real layer's defects and for reactions on top of it, so the groups' amounts can add up to more than a real face holds. One further run has a single group. Where a layer was calculated in two cells, and its lone fragment binds more strongly in the wider one than in the narrower, that gain is left out, as is any smaller repulsion."}, "checks_against_measurements": ["This model missed our pass mark against published processes (70% of each outcome right, and temperatures within 50 K, better than guessing their median and 75% in order). So did an earlier version, whose cases guided its changes. It ran at its own doses, on flat faces, and is fitted to no case, but wasn't built blind to any. Growth counted, self-limited or not, at any temperature that the paper tried, unless one foreign solid stayed favoured. The figures are rev-vdW-DF2's. Its new cases are too few for a pass. Of 6 processes that grew the metal, it grew it in 3, but all of those are just old cases with one more dose. In 6 that grew an oxide or a nitride, it grew no metal, but nothing else either. For 7 precursors, its temperatures of decomposition were a mean 219 K from the published ones (42% of the absolute temperature; +162 K with its sign), or 120 K (23%; +40 K) if their carbon can become graphite, against 85 K for guessing their median. Many of the published ones are only upper bounds, and one is disputed. On the old cases, which are no test of the changes, it grew the metal in 19 of the 24 that did (RPBE in 4, and rev-vdW-DF2 in 2 if every adsorbate crowds every other), and wrongly in 3 of the 11 that didn't. It was off by 78 K (16%; +58 K) in 18 lowest reported temperatures of growth, against 47 K for guessing, and by 267 K (50%; +255 K) in 8 of decomposition, or 126 K (24%; +37 K) with graphite, against 86 K. Temperatures outside 50 to 650 °C count as those ends, and without graphite 9 of the 15 precursors didn't decompose below 650 °C. Most of the processes that grew the metal burn the ligands of Ru, Rh or Ir, and none confirms the model's growth from a chloride, or of a silicide or an aluminide.", "Against the tabulated enthalpies of 26 whole reactions of 12 precursors (halides, carbonyls and RuO₄), for each molecule of precursor, the mean absolute error was 1.57 eV (47% of the mean size) in rev-vdW-DF2, 1.59 (47%) in r²SCAN+rVV10, 1.94 (57%) in optB88-vdW and 1.76 (52%) in RPBE. Every one was too far uphill in every method, so the methods' spread doesn't show this error. VASP repeated three of them in all but RPBE, and was a further 0.05 to 0.36 eV uphill (2% to 13% of the error). In rev-vdW-DF2, 93 differences between them of over 0.3 eV (5.1 on average) were 15% off, and 95% had the right sign. So rev-vdW-DF2 missed our pass mark (0.5 eV and 15%). For 3 that burn two precursors' ligands, the mean absolute error was 5.53 eV (8.9% of the mean size) in rev-vdW-DF2, 4.46 (7.1%) in r²SCAN+rVV10, 5.67 (9.1%) in optB88-vdW and 4.88 (7.8%) in RPBE. So rev-vdW-DF2 missed our pass mark (the same).", "Against 15 barriers of small molecules on Ru, Rh, Ir and NiAl, derived from measurements (three are those of functionals that match molecular beams, one of them RPBE), the mean absolute error was 0.41 eV (46% of the mean size) in rev-vdW-DF2, 0.50 (55%) in r²SCAN+rVV10, 0.35 (39%) in optB88-vdW and 0.16 (18%) in RPBE. On average rev-vdW-DF2 put the 7 from the gas 0.56 eV (77%) too low, the 5 splittings on the surface 0.29 eV (31%) too low and the 3 recombinations 0.28 eV (22%) too high. In rev-vdW-DF2, 29 differences between them of over 0.2 eV (0.87 on average) were 58% off, and 86% had the right sign. So rev-vdW-DF2 missed our pass mark (0.2 eV and 25%, with differences under 50% off and 85% right in sign). RPBE met it. Trends between faces are barely tested. No measured case had a halogen, a precursor or a large ligand, or was on Mo or a silicide.", "Against 9 binding energies of H, O and small molecules on Ru, Rh and Ir, derived from measurements, the mean absolute error was 0.33 eV (29% of the mean size) in rev-vdW-DF2, 0.49 (43%) in r²SCAN+rVV10, 0.33 (29%) in optB88-vdW and 0.29 (25%) in RPBE. In rev-vdW-DF2, all of them were too strong. RPBE's error is mostly that of NH₃ and two alkanes, which it binds too weakly or not at all. In rev-vdW-DF2, 7 differences between them of over 0.2 eV (0.61 on average) were 25% off, and 100% had the right sign. So rev-vdW-DF2 missed our pass mark (0.2 eV and 25%, with differences under 50% off and 85% right in sign). Trends between faces are barely tested. No measured case had a halogen, a precursor or a large ligand, or was on Mo or a compound."], "this_network": {"fragments": 54, "steps": {"with a saddle": 79, "with no saddle on their lowest proposed path": 1, "with an estimated top": 3, "dropped, since a fragment of theirs falls apart by itself": 2, "left out for want of a value": 1}, "layers": 13, "left_out": ["NH3* + I* → NH2* + HI*"]}, "how_steps_are_given": "Each functional's list is the reaction energy and the barrier (electronic, in eV), and log10 of the rate constant per second at 200, 300 and 400 °C. All are for the bare face, and count from reactants that lie apart, so crowding changes them. A rate is the constant times each reactant's coverage, and a landing's is for one site at its dose's pressure. The bonds and the prefactor are rev-vdW-DF2's, and the prefactor goes with the electronic barrier at 300 °C. The lists of fastest steps rank only scissions, chosen transfers and desorption, and not additions or most other reverse steps, which may be faster.", "cycle": {"simulation": "rev-vdW-DF2's at 400 °C", "outcome": "no growth of Mo, with solid MoC favoured", "route": "A closed route for one unit of film, which doesn't run at any useful rate. It's pieced together from the commonest steps in any of that simulation's cycles, with a preference for taking up a co-reactant and for ordinary by-products. On balance this route takes up no HI.", "net": {"reaction": "Mo(N(CH3)2)4(g) + 2 H2(g) → Mo(s) + 4 HN(CH3)2(g)", "electronic energy, and free energy at 200, 300 and 400 °C with each gas at 1 bar, in eV": {"rev-vdW-DF2": [-1.64, -2.25, -2.45, -2.64], "r²SCAN+rVV10": [-1.79, -2.4, -2.6, -2.79], "optB88-vdW": [-1.31, -1.93, -2.13, -2.32], "RPBE": [-2.17, -2.78, -2.98, -3.17]}, "agreement": "The functionals agree on the sign at 300 °C, where they differ by up to 0.85 eV, or 33% of its mean size.", "by_other_methods": {"about": "Enthalpy at 298 K, partly from measurement. The gases and the solid's free atoms are in each method, in Gaussians, with rev-vdW-DF2's vibrations. The atoms condense by their elements' measured enthalpies of sublimation (CRC Handbook, 2000), and a compound forms from its elements in rev-vdW-DF2. It has no spin–orbit coupling, whose lowering of a heavy atom would put deposition further downhill. No rate or simulation uses it. Against the tabulated enthalpies of 12 reductions of gaseous halides and oxides by H₂, the mean absolute error was 0.46 eV (20% of the mean size) in ωB97M-V, 0.55 (23%) in ωB97M(2) and 0.35 (15%) in CCSD(T). So ωB97M-V missed our pass mark (0.5 eV and 15%). On the 26 reactions by which the slabs' methods were checked, the mean absolute error was 0.72 eV (21% of the mean size) in ωB97M-V, 0.85 (25%) in ωB97M(2) and 0.32 (9.4%) in CCSD(T). On the 3 that burn ligands, the mean absolute error was 1.68 eV (2.7% of the mean size) in ωB97M-V, 1.68 (2.7%) in ωB97M(2) and 0.32 (2.1%) in CCSD(T) (on the 1 that gave a value). No scored case had Rh or Ir.", "enthalpy_at_25_°C_eV": {"CCSD(T)": -2.09, "ωB97M-V": -2.45, "ωB97M(2)": -1.97}}}, "doses": [{"dose": "Mo(N(CH3)2)4", "sum": "Mo(N(CH3)2)4(g) + 4 H* → Mo(s) + 4 HN(CH3)2(g)", "steps": [{"step": "Mo(N(CH3)2)4(g) → Mo(N(CH3)2)4*", "rev-vdW-DF2": [-4.01, 0.0, 3.7, 3.6, 3.6], "r²SCAN+rVV10": [-4.4, 0.0, 3.7, 3.6, 3.6], "optB88-vdW": [-3.98, 0.0, 3.7, 3.6, 3.6], "RPBE": [-0.48, 0.0, -0.5, -1.3, -1.8]}, {"step": "Mo(N(CH3)2)4* → Mo(N(CH3)2)3* + N(CH3)2*", "rev-vdW-DF2": [-1.55, 0.05, 12.4, 12.5, 12.6], "r²SCAN+rVV10": [-1.57, 0.05, 12.4, 12.5, 12.5], "optB88-vdW": [-1.57, 0.04, 12.5, 12.6, 12.6], "RPBE": [-2.1, 0.0, 13.0, 13.1, 13.1], "bonds_at_the_saddle": "Mo–N 2.77 Å", "log10_prefactor": 12.9}, {"step": "Mo(N(CH3)2)3* → Mo(N(CH3)2)2* + N(CH3)2*", "rev-vdW-DF2": [-0.82, 0.54, 7.4, 8.4, 9.0], "r²SCAN+rVV10": [-0.87, 0.54, 7.3, 8.3, 9.0], "optB88-vdW": [-0.78, 0.54, 7.3, 8.3, 9.0], "RPBE": [-0.64, 0.5, 7.8, 8.7, 9.3], "bonds_at_the_saddle": "Mo–N 2.90 Å", "log10_prefactor": 13.1}, {"step": "Mo(N(CH3)2)2* → Mo(N(CH3)2)* + N(CH3)2*", "rev-vdW-DF2": [0.57, 0.98, 3.0, 4.8, 6.0], "r²SCAN+rVV10": [0.59, 1.0, 2.8, 4.6, 5.9], "optB88-vdW": [0.59, 0.99, 2.9, 4.7, 6.0], "RPBE": [0.6, 1.04, 2.4, 4.3, 5.6], "bonds_at_the_saddle": "Mo–N 2.90 Å", "log10_prefactor": 13.4}, {"step": "Mo(N(CH3)2)* + H* → Mo* + HN(CH3)2*", "note": "Its top is the highest of several saddles.", "rev-vdW-DF2": [0.62, 1.25, 0.4, 2.7, 4.4], "r²SCAN+rVV10": [0.67, 1.32, -0.4, 2.1, 3.8], "optB88-vdW": [0.6, 1.29, 0.0, 2.4, 4.1], "RPBE": [0.41, 1.19, 1.0, 3.2, 4.8], "bonds_at_the_saddle": "Mo–N 2.22 Å, N–H 1.40 Å", "log10_prefactor": 13.7}, {"step": "N(CH3)2* + H* → HN(CH3)2*", "times": "3", "rev-vdW-DF2": [0.75, 1.58, -3.5, -0.5, 1.6], "r²SCAN+rVV10": [0.82, 1.67, -4.5, -1.4, 0.8], "optB88-vdW": [0.72, 1.6, -3.8, -0.8, 1.4], "RPBE": [0.48, 1.53, -3.0, -0.1, 1.9], "bonds_at_the_saddle": "N–H 1.37 Å", "log10_prefactor": 13.3}, {"step": "HN(CH3)2* → HN(CH3)2(g)", "times": "4", "rev-vdW-DF2": [1.31, 1.31, 3.7, 6.0, 7.5], "r²SCAN+rVV10": [1.44, 1.44, 2.3, 4.8, 6.5], "optB88-vdW": [1.35, 1.35, 3.3, 5.6, 7.2], "RPBE": [0.48, 0.48, 12.6, 13.1, 13.1], "log10_prefactor": 17.5}, {"step": "Mo* → Mo(s)", "reaction_energy_eV": {"rev-vdW-DF2": -1.12, "r²SCAN+rVV10": -1.18, "optB88-vdW": -1.03, "RPBE": -0.99}}]}, {"dose": "H2", "sum": "2 H2(g) → 4 H*", "steps": [{"step": "H2(g) → H2*", "times": "2", "rev-vdW-DF2": [-0.4, 0.0, 5.8, 5.7, 5.7], "r²SCAN+rVV10": [-0.49, 0.0, 5.8, 5.7, 5.7], "optB88-vdW": [-0.35, 0.0, 5.8, 5.7, 5.7], "RPBE": [-0.21, 0.0, 5.8, 5.7, 5.7]}, {"step": "H2* → 2 H*, with no saddle by assumption", "times": "2", "note": "Many starts of H2* fell apart as they relaxed on the learned potential PET-MAD, so the simulation lets it split and rejoin with no saddle, beside any path that has one. DFT didn't test that.", "reaction_energy_eV": {"rev-vdW-DF2": -1.01, "r²SCAN+rVV10": -1.13, "optB88-vdW": -0.99, "RPBE": -0.95}}]}]}, "competing_reactions": {"fastest_steps_of_each_reactant_and_ligand": {"Mo(N(CH3)2)4*": [{"step": "Mo(N(CH3)2)4* → Mo(N(CH3)2)3* + N(CH3)2*", "values": "as above"}, {"step": "Mo(N(CH3)2)4* → Mo(CH3NCH2)(N(CH3)2)3* + H*", "rev-vdW-DF2": [-1.2, 0.39, 10.0, 10.6, 10.9], "r²SCAN+rVV10": [-1.3, 0.44, 9.6, 10.2, 10.6], "optB88-vdW": [-1.07, 0.45, 9.4, 10.0, 10.5], "RPBE": [-1.12, 0.21, 11.9, 12.1, 12.3], "bonds_at_the_saddle": "C–H 1.51 Å", "log10_prefactor": 14.0}, {"step": "Mo(N(CH3)2)4* + H* → Mo(N(CH3)2)3* + HN(CH3)2*", "rev-vdW-DF2": [-0.8, 1.39, -1.6, 1.0, 2.8], "r²SCAN+rVV10": [-0.75, 1.47, -2.4, 0.3, 2.2], "optB88-vdW": [-0.86, 1.42, -2.0, 0.6, 2.5], "RPBE": [-1.62, 1.33, -1.0, 1.5, 3.2], "bonds_at_the_saddle": "Mo–N 2.28 Å, N–H 1.35 Å", "log10_prefactor": 13.2}, {"step": "Mo(N(CH3)2)4* → Mo(N(CH3)2)4(g)", "rev-vdW-DF2": [4.01, 4.01, -20.4, -13.1, -7.9], "r²SCAN+rVV10": [4.4, 4.4, -24.6, -16.5, -10.9], "optB88-vdW": [3.98, 3.98, -20.1, -12.8, -7.7], "RPBE": [0.48, 0.48, 13.0, 13.1, 13.1], "log10_prefactor": 22.2}], "HI*": [{"step": "HI* → H* + I*", "rev-vdW-DF2": [-2.44, 0.02, 12.4, 12.4, 12.4], "r²SCAN+rVV10": [-2.66, 0.01, 12.4, 12.4, 12.4], "optB88-vdW": [-2.44, 0.03, 12.3, 12.3, 12.3], "RPBE": [-2.37, 0.04, 12.1, 12.1, 12.2], "bonds_at_the_saddle": "I–H 1.74 Å", "log10_prefactor": 12.5}, {"step": "HI* → HI(g)", "rev-vdW-DF2": [0.91, 0.91, 5.8, 7.4, 8.5], "r²SCAN+rVV10": [1.01, 1.01, 4.8, 6.6, 7.8], "optB88-vdW": [0.89, 0.89, 6.1, 7.6, 8.7], "RPBE": [0.32, 0.32, 12.2, 12.6, 12.9], "log10_prefactor": 15.4}, {"step": "N(CH3)2* + HI* → HN(CH3)2* + I*", "note": "Its lowest proposed path had no saddle. Any further barrier is the height of a pose on that path over the lowest one.", "rev-vdW-DF2": [-1.69, 3.12, -16.5, -10.7, -6.6], "r²SCAN+rVV10": [-1.84, 3.09, -16.2, -10.4, -6.3], "optB88-vdW": [-1.72, 3.08, -16.0, -10.3, -6.3], "RPBE": [-1.89, 2.18, -6.5, -2.4, 0.5], "log10_prefactor": 16.8}], "H2*": [{"step": "H2* → 2 H*", "rev-vdW-DF2": [-1.01, 0.07, 12.9, 12.9, 13.0], "r²SCAN+rVV10": [-1.13, 0.05, 13.0, 13.1, 13.1], "optB88-vdW": [-0.99, 0.09, 12.7, 12.8, 12.8], "RPBE": [-0.95, 0.07, 12.9, 12.9, 12.9], "bonds_at_the_saddle": "H–H 1.02 Å", "log10_prefactor": 13.5}, {"step": "H2* → H2(g)", "rev-vdW-DF2": [0.4, 0.4, 10.5, 11.1, 11.6], "r²SCAN+rVV10": [0.49, 0.49, 9.5, 10.3, 10.9], "optB88-vdW": [0.35, 0.35, 11.0, 11.6, 11.9], "RPBE": [0.21, 0.21, 12.6, 12.8, 13.0], "log10_prefactor": 14.7}], "N(CH3)2*": [{"step": "N(CH3)2* → CH3NCH2* + H*", "rev-vdW-DF2": [-0.8, 0.67, 7.1, 8.1, 8.8], "r²SCAN+rVV10": [-0.91, 0.65, 7.3, 8.3, 8.9], "optB88-vdW": [-0.7, 0.78, 5.9, 7.1, 8.0], "RPBE": [-0.68, 0.76, 6.1, 7.3, 8.1], "bonds_at_the_saddle": "C–H 1.40 Å", "log10_prefactor": 14.0}, {"step": "N(CH3)2* + HI* → HN(CH3)2* + I*", "values": "as above"}]}, "the_precursor_alone": {"about": "One dose and purge of the precursor on the clean face at 400 °C, in rev-vdW-DF2's simulation.", "gases_given_off_less_taken_up_per_nm2": {"H2(g)": 12, "Mo(N(CH3)2)4(g)": -1.0, "N2(g)": 0.11}, "left_on_each_nm2": {"N*": 3.9, "C2*": 3.8, "C*": 0.65}, "one_of_its_routes": "Mo(N(CH3)2)4(g) → Mo(s) + 12 H2(g) + 4 C2* + 4 N*", "steps": [{"step": "Mo(N(CH3)2)4(g) → Mo(N(CH3)2)4*", "values": "as above"}, {"step": "Mo(N(CH3)2)4* → Mo(N(CH3)2)3* + N(CH3)2*", "values": "as above"}, {"step": "Mo(N(CH3)2)3* → Mo(N(CH3)2)2* + N(CH3)2*", "values": "as above"}, {"step": "Mo(N(CH3)2)2* → Mo(CH3NCH2)(N(CH3)2)* + H*", "rev-vdW-DF2": [-0.77, 0.82, 5.5, 6.7, 7.5], "r²SCAN+rVV10": [-0.88, 0.84, 5.3, 6.5, 7.4], "optB88-vdW": [-0.64, 0.95, 4.1, 5.6, 6.6], "RPBE": [-0.55, 1.03, 3.3, 4.9, 6.0], "bonds_at_the_saddle": "C–H 1.37 Å", "log10_prefactor": 13.9}, {"step": "Mo(CH3NCH2)(N(CH3)2)* → Mo(N(CH3)2)* + CH3NCH2*", "rev-vdW-DF2": [0.54, 0.98, 2.6, 4.5, 5.8], "r²SCAN+rVV10": [0.56, 1.04, 2.1, 4.0, 5.3], "optB88-vdW": [0.53, 0.95, 2.9, 4.7, 6.0], "RPBE": [0.47, 0.94, 3.2, 4.9, 6.1], "bonds_at_the_saddle": "Mo–N 2.92 Å", "log10_prefactor": 13.1}, {"step": "Mo(N(CH3)2)* → Mo* + N(CH3)2*", "rev-vdW-DF2": [-0.13, 0.48, 7.9, 8.7, 9.4], "r²SCAN+rVV10": [-0.15, 0.46, 8.1, 9.0, 9.5], "optB88-vdW": [-0.12, 0.48, 7.9, 8.7, 9.3], "RPBE": [-0.07, 0.55, 7.1, 8.1, 8.8], "bonds_at_the_saddle": "Mo–N 2.54 Å", "log10_prefactor": 13.0}, {"step": "N(CH3)2* → CH3NCH2* + H*", "times": "3", "values": "as above"}, {"step": "CH3NCH2* → CH3NCH* + H*", "times": "4", "rev-vdW-DF2": [-0.65, 0.35, 10.7, 11.2, 11.5], "r²SCAN+rVV10": [-0.75, 0.35, 10.7, 11.2, 11.5], "optB88-vdW": [-0.62, 0.38, 10.4, 10.9, 11.3], "RPBE": [-0.59, 0.38, 10.4, 10.9, 11.3], "bonds_at_the_saddle": "C–H 1.55 Å", "log10_prefactor": 14.3}, {"step": "CH3NCH* → CH3N* + CH*", "times": "4", "rev-vdW-DF2": [-1.0, 0.79, 5.2, 6.6, 7.6], "r²SCAN+rVV10": [-1.09, 0.85, 4.6, 6.1, 7.2], "optB88-vdW": [-1.04, 0.75, 5.6, 7.0, 7.9], "RPBE": [-1.05, 0.79, 5.2, 6.6, 7.6], "bonds_at_the_saddle": "C–N 1.96 Å", "log10_prefactor": 13.5}, {"step": "CH3N* → CH2N* + H*", "times": "4", "rev-vdW-DF2": [-0.17, 0.48, 8.4, 9.0, 9.5], "r²SCAN+rVV10": [-0.22, 0.47, 8.4, 9.0, 9.5], "optB88-vdW": [-0.12, 0.54, 7.6, 8.4, 9.0], "RPBE": [-0.05, 0.58, 7.2, 8.1, 8.7], "bonds_at_the_saddle": "C–H 1.56 Å", "log10_prefactor": 13.2}, {"step": "CH2N* → HCN* + H*", "times": "4", "rev-vdW-DF2": [-0.71, 0.38, 10.4, 10.9, 11.2], "r²SCAN+rVV10": [-0.86, 0.31, 11.2, 11.5, 11.8], "optB88-vdW": [-0.62, 0.48, 9.3, 10.0, 10.5], "RPBE": [-0.59, 0.49, 9.3, 9.9, 10.4], "bonds_at_the_saddle": "C–H 1.35 Å", "log10_prefactor": 14.2}, {"step": "HCN* → CN* + H*", "times": "4", "rev-vdW-DF2": [-0.12, 1.12, 2.9, 4.8, 6.1], "r²SCAN+rVV10": [-0.18, 1.14, 2.7, 4.6, 5.9], "optB88-vdW": [-0.11, 1.14, 2.7, 4.6, 5.9], "RPBE": [-0.08, 1.16, 2.5, 4.4, 5.8], "bonds_at_the_saddle": "C–H 1.65 Å", "log10_prefactor": 14.6}, {"step": "CN* → C* + N*", "times": "4", "rev-vdW-DF2": [-0.51, 1.45, -1.8, 0.8, 2.7], "r²SCAN+rVV10": [-0.58, 1.51, -2.5, 0.3, 2.2], "optB88-vdW": [-0.52, 1.43, -1.6, 1.0, 2.8], "RPBE": [-0.43, 1.41, -1.4, 1.2, 3.0], "bonds_at_the_saddle": "C–N 1.88 Å", "log10_prefactor": 13.6}, {"step": "CH* → C* + H*", "times": "4", "rev-vdW-DF2": [-0.01, 1.11, 2.3, 4.2, 5.5], "r²SCAN+rVV10": [-0.03, 1.18, 1.5, 3.5, 4.9], "optB88-vdW": [0.04, 1.17, 1.6, 3.6, 5.0], "RPBE": [0.16, 1.24, 0.9, 3.0, 4.5], "bonds_at_the_saddle": "C–H 1.53 Å", "log10_prefactor": 13.9}, {"step": "2 C* → C2*", "times": "4", "rev-vdW-DF2": [-0.13, 1.65, -4.3, -1.3, 0.9], "r²SCAN+rVV10": [-0.1, 1.72, -5.0, -1.9, 0.4], "optB88-vdW": [-0.21, 1.57, -3.5, -0.6, 1.4], "RPBE": [-0.35, 1.39, -1.5, 1.1, 2.8], "bonds_at_the_saddle": "C–C 2.06 Å", "log10_prefactor": 13.2}, {"step": "2 H* → H2*, with no saddle by assumption", "times": "12", "note": "Many starts of H2* fell apart as they relaxed on the learned potential PET-MAD, so the simulation lets it split and rejoin with no saddle, beside any path that has one. DFT didn't test that.", "reaction_energy_eV": {"rev-vdW-DF2": 1.01, "r²SCAN+rVV10": 1.13, "optB88-vdW": 0.99, "RPBE": 0.95}}, {"step": "H2* → H2(g)", "times": "12", "values": "as above"}, {"step": "Mo* → Mo(s)", "values": "as above"}]}, "by_thermodynamics": {"about": "Each reactant's most favourable overall reaction by itself or with the film, whatever its rate, among the calculated solids and this network's gases, by rev-vdW-DF2's free energy at 300 °C.", "Mo(N(CH3)2)4": {"reaction": "23 Mo(s) + Mo(N(CH3)2)4(g) → 8 Mo2C(s) + 4 Mo2N(s) + 12 H2(g)", "electronic energy, and free energy at 200, 300 and 400 °C with each gas at 1 bar, in eV": {"rev-vdW-DF2": [-6.61, -15.47, -16.73, -18.03], "r²SCAN+rVV10": [-4.98, -13.84, -15.09, -16.4], "optB88-vdW": [-6.14, -14.99, -16.25, -17.55], "RPBE": [-2.38, -11.24, -12.49, -13.79]}, "agreement": "The functionals agree on the sign at 300 °C, where they differ by up to 4.24 eV, or 28% of its mean size."}, "HI": {"reaction": "1/2 Mo(s) + HI(g) → 1/2 MoI2(s) + 1/2 H2(g)", "electronic energy, and free energy at 200, 300 and 400 °C with each gas at 1 bar, in eV": {"rev-vdW-DF2": [-0.92, -0.44, -0.35, -0.26], "r²SCAN+rVV10": [-1.01, -0.53, -0.44, -0.35], "optB88-vdW": [-1.03, -0.55, -0.46, -0.37], "RPBE": [-0.55, -0.06, 0.03, 0.12]}, "agreement": "The functionals disagree on the sign at 300 °C, where they differ by up to 0.49 eV, or 153% of its mean size."}, "H2": "none"}, "decomposition_in_the_gas": {"method": "Single points in Gaussian bases in our DFT code, on PBE0-D3(BJ) structures, for the single steps that a search with the learned potential OrbMol-v2 found likeliest. Saddles have transition-state theory's rates, and bonds that break without one a ceiling, from rejoining at every collision. The rates are for 10 Pa of the vapour in 100 Pa of N2, and are forward ones alone, so less is lost where the products rejoin. Surfaces, chains and routes of several steps aren't counted, and can be far faster. Against 5 measured rates of silanes' and aluminium alkyls' eliminations at high pressure, the rates were off by a mean factor of 18.1 in ωB97M-V, 19.8 in PBE0-D3(BJ) and 86.0 in r²SCAN-D4. As free-energy barriers, in ωB97M-V, 8 differences between them of over 0.2 eV (0.68 on average) were 29% off, and 100% had the right sign. So ωB97M-V missed our pass mark (tenfold, with differences under 50% off and 85% right in sign). No transition metal's rate was checked, nor the slowing at low pressure. These rates aren't in the simulation.", "Mo(N(CH3)2)4": {"fastest_at_400_°C": "Mo(N(CH3)2)4 → Mo(N(CH3)2)3(CH3N) + CH3", "log10 of a ceiling on the calculated channels' forward rate per second at 200, 300 and 400 °C": {"ωB97M-V": [-1.0, 2.5, 5.1], "PBE0-D3(BJ)": [0.7, 4.1, 6.2], "r²SCAN-D4": [4.8, 6.6, 6.8], "ωB97M(2)": [0.7, 4.1, 6.2]}}, "HI": {"fastest_at_400_°C": "HI → H + I", "log10 of a ceiling on the calculated channels' forward rate per second at 200, 300 and 400 °C": {"ωB97M-V": [-24.1, -18.8, -15.0], "PBE0-D3(BJ)": [-24.3, -18.9, -15.1], "r²SCAN-D4": [-24.6, -19.2, -15.3], "ωB97M(2)": [-24.9, -19.4, -15.6], "CCSD(T)": [-25.1, -19.6, -15.7]}}, "H2": {"fastest_at_400_°C": "H2 → 2 H", "log10 of a ceiling on the calculated channels' forward rate per second at 200, 300 and 400 °C": {"ωB97M-V": [-39.8, -31.6, -25.8], "PBE0-D3(BJ)": [-38.0, -30.1, -24.5], "r²SCAN-D4": [-39.4, -31.3, -25.6], "ωB97M(2)": [-39.8, -31.6, -25.8], "CCSD(T)": [-40.2, -31.9, -26.1]}}}}, "simulated_growth": {"about": "Simulated every 25 °C. Growth is the metal's atoms a nm² in the last cycle, and counts from 0.15. It's unlimited, as in chemical vapour deposition, if it's over 30 or if a dose of the precursor by itself still deposits over a quarter as much after 200 to 1,900 s of it, on the shared steps, which lack any traps or routes that this cycle's add. That deposit may then still be changing, by tenfold or more. What one reactant deposits otherwise is named at about that share, and etching is a net loss of the metal. Such rates assume an endless supply of gas. Self-limited growth needn't be saturated, since the cycle may clear the residues that stop a reactant by itself. A window is where growth is self-limited, the metal's share of the deposit is within 9 at.% of the film's, the precursor doesn't go on depositing with its residues, and no foreign solid is named. One is named only if it's favoured at the end of every dose (in unlimited growth, of the precursor's), among the elements and the incomplete set of compounds, nearly all binary, that were calculated. The face also has to hold over one atom a nm² of each of its foreign elements, even if only in whole ligands, so a solid may be favoured within a window too. Of several, the one that gains most for each of its atoms is named, though another may be more stable. All four functionals put every checked deposition from a halide, a carbonyl or RuO4 too far uphill, by about half of its enthalpy's mean size, so a lack of growth, or etching, may be false even where they agree.", "doubt": "The precursor's carbon has no sink in the model's main runs, so any that stays shuts the face, and limits the growth by assumption. A lack of deposition by the precursor alone, or a window's upper end, is therefore no sign that it's stable. In the other limit, if its carbon can also become graphite with no barrier, which may be too easy, the precursor alone first goes on depositing at 525 °C in rev-vdW-DF2. Only bare C atoms and chains become graphite, so any other fragments can jam the face, and delay that by over 100 K.", "rev-vdW-DF2": {"outcomes": {"50 to 75 °C": "no growth of Mo, with solid C favoured", "100 to 650 °C": "no growth of Mo, with solid MoC favoured"}, "°C": [100, 150, 200, 250, 300, 350, 400], "Mo in a cycle": [0, 0, 0, 0, 0, 0, 0.0071], "Mo from the precursor alone, with no sink for its carbon": [0, 0, 0, 0, 0, 0, 0], "Mo from the precursor alone, if its residues can form solids, and its carbon graphite, with no barrier": [0.0064, 0, 0, 0, 0, 0, 0], "C left in broken ligands by its first dose": [9.6, 9.5, 8.9, 8.9, 8.8, 8.6, 8.3], "at_400_°C_where_the_cycles_give_no_growth": {"left_on_each_nm2": {"I*": 7.1, "N*": 3.6, "C2*": 3.3, "C*": 0.96}}}, "r²SCAN+rVV10": {"outcomes": {"50 °C": "no growth of Mo, with solid MoC favoured", "75 °C": "no growth of Mo, with solid C favoured", "100 to 650 °C": "no growth of Mo, with solid MoC favoured"}, "°C": [100, 150, 200, 250, 300, 350, 400], "Mo in a cycle": [0, 0, 0, 0, 0, 0, 0], "Mo from the precursor alone, with no sink for its carbon": [0, 0, 0, 0, 0, 0, 0], "Mo from the precursor alone, if its residues can form solids, and its carbon graphite, with no barrier": [0, 0, 0, 0, 0, 0, 0], "C left in broken ligands by its first dose": [8.2, 11, 9.1, 8.9, 8.9, 8.8, 8.7], "at_400_°C_where_the_cycles_give_no_growth": {"left_on_each_nm2": {"I*": 7.1, "N*": 5.9, "C2*": 1.7, "C*": 0.33}, "most_limiting_step": "The face is still slowly filling with N, of which the doses remove less than they bring."}}, "optB88-vdW": {"outcomes": {"50 to 100 °C": "no growth of Mo, with solid C favoured", "125 °C": "no growth of Mo, with solid MoC favoured", "150 to 550 °C": "no growth of Mo, with solid C favoured", "575 to 650 °C": "no growth of Mo, with solid MoC favoured"}, "°C": [100, 150, 200, 250, 300, 350, 400], "Mo in a cycle": [0, 0, 0, 0, 0, 0, 0.014], "Mo from the precursor alone, with no sink for its carbon": [0, 0, 0, 0, 0, 0, 0], "Mo from the precursor alone, if its residues can form solids, and its carbon graphite, with no barrier": [0.027, 0, 0, 0, 0, 0, 0], "still_changing_in_the_last_cycle": "450 °C", "C left in broken ligands by its first dose": [10, 9.2, 8.9, 8.9, 8.8, 8.6, 8.1], "at_400_°C_where_the_cycles_give_no_growth": {"left_on_each_nm2": {"I*": 7.1, "C2*": 4.7, "N*": 1.6, "C*": 1.4}, "most_limiting_step": "The face is still slowly filling with C, of which the doses remove less than they bring."}}, "RPBE": {"outcomes": {"50 to 650 °C": "no growth of Mo, with solid Mo2C favoured"}, "°C": [100, 150, 200, 250, 300, 350, 400], "Mo in a cycle": [0, 0, 0, 0, 0, 0, 0], "Mo from the precursor alone, with no sink for its carbon": [0, 0, 0, 0, 0, 0, 0], "Mo from the precursor alone, if its residues can form solids, and its carbon graphite, with no barrier": [0, 0, 0, 0, 0, 0, 0], "C left in broken ligands by its first dose": [2.9, 2.5, 2.5, 2.6, 2.0, 1.5, 1.1], "at_400_°C_where_the_cycles_give_no_growth": {"left_on_each_nm2": {"I*": 5.3, "N*": 1.8, "C2*": 1.7, "C*": 0.12}}}, "rev-vdW-DF2, if every adsorbate crowds every other": {"50 °C": "no growth of Mo, with solid MoC favoured", "75 to 150 °C": "no growth of Mo, with solid C favoured", "175 °C": "no growth of Mo, with solid MoC favoured", "200 to 375 °C": "no growth of Mo, with solid C favoured", "400 to 650 °C": "no growth of Mo, with solid MoC favoured"}, "rev-vdW-DF2, if a metal atom can join or leave the film with one halogen, as at a kink": {"50 to 75 °C": "no growth of Mo, with solid C favoured", "100 to 650 °C": "no growth of Mo, with solid MoC favoured"}}, "one_simulated_cycle": {"about": "Cycle 100 of rev-vdW-DF2's simulation at 400 °C, on each nm². Only the largest amounts are given.", "doses": [{"dose": "Mo(N(CH3)2)4", "gases_given_off_less_taken_up": {"H2(g)": 0.085, "Mo(N(CH3)2)4(g)": -0.0071}, "left_after_its_purge": {"I*": 7.1, "N*": 3.6, "C2*": 3.4, "C*": 0.87}}, {"dose": "HI", "gases_given_off_less_taken_up": {"HI(g)": -56, "H2(g)": 28, "I2(g)": 28, "I(g)": 0.53}, "left_after_its_purge": {"I*": 7.1, "N*": 3.6, "C2*": 3.4, "C*": 0.88}}, {"dose": "H2", "gases_given_off_less_taken_up": {"H2(g)": -0.057, "C2H4(g)": 0.021, "HCN(g)": 0.018, "HI(g)": 0.013}, "left_after_its_purge": {"I*": 7.1, "N*": 3.6, "C2*": 3.3, "C*": 0.96}}]}, "simulated_window_up_to_400_°C": {"rev-vdW-DF2": "none", "r²SCAN+rVV10": "none", "optB88-vdW": "none", "RPBE": "none", "agreement": "No functional has one.", "rev-vdW-DF2, if every adsorbate crowds every other": "none", "rev-vdW-DF2, if the steps whose tops weren't found have no barrier": "none", "rev-vdW-DF2, if a metal atom can join or leave the film with one halogen, as at a kink": "none"}}